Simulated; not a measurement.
{"material": "amorphous SiO₂/largely crystalline HfO₂ with an oxide layer of 75% Na and 25% Ga", "family": "dipole layers between amorphous silica and largely crystalline hafnia", "design": {"dopant": "Ga", "codopant": "Na", "share": 75}, "added_cations_1e14_per_cm2": {"Ga": 1.81, "Na": 5.44}, "method": "Learned potentials made this structure. NEP89 quenched the two films, and PET-MAD relaxed them, and then, with every mass set to 25 u, melted the middle of the stack at 5000 K, held it at 3200 K for 4.5 ps, cooled it to 1400 K in 9 ps and then to 100 K, and relaxed it. r²SCAN at 500 eV (PAW, Γ point, dipole correction) then relaxed it for up to 12 steps, towards 0.12 eV/Å. Atoms tagged 0 stayed where the potentials put them, and those tagged 2 moved as one body. The undoped stacks' and crystalline oxides' values were calculated beforehand in the DFT code, with the same PAW files. A threshold shift is the vacuum step of a blank, which is the same stack with a layer of HfO₂, less this stack's.", "check_against_measurements": "This method missed its check: for six elements, differences between mean shifts were 0.32 V off, where 0.25 was allowed and predicting no change gives 0.44. That supports a large change's direction, and not its size. The other quantities are unchecked. No measured shift was compared for Ga. No measured shift was compared for Na.", "limits": "There is no silicon channel, gate metal or fixed charge, and the layer was put at the interface by hand. The potentials have no explicit long-range electrostatics. PET-MAD's energies favour large dipoles more than r²SCAN's do, so it probably exaggerates differences between layers. The slab's free faces can set its gap. The melt's height is fixed by an assumed volume for each oxide, which the added thickness mostly repeats.", "note": "This is one small glass. Its step scatters from glass to glass by 0.6 to 1.2 V, depending on the layer, so only the mean of many is a prediction. A state's shares are as the DFT code divides it among the atoms, and another division would give other shares.", "zero_of_the_shifts": "The blank only adds HfO₂ to HfO₂, which should shift nothing, yet its vacuum step lies 0.26 ± 0.05 V from that of the stack with no layer, for an unknown cause. So the zero of these shifts is unsure by about that much, and those from the blank were mostly more negative than the measured ones.", "threshold_shift_of_all_cells_V": {"mean": -1.174, "standard_error": 0.081, "cells": 125, "mean_from_the_stack_with_no_layer": -0.91}, "r2SCAN": {"vacuum_step_hafnia_less_silica_eV": -1.056, "slab_gap_eV": 3.63, "highest_filled_state_shares": {"O": 0.94, "Si": 0.04, "Hf": 0.0, "Ga": 0.0, "Na": 0.02}, "lowest_empty_state_shares": {"O": 0.57, "Si": 0.03, "Hf": 0.23, "Ga": 0.08, "Na": 0.09}, "threshold_shift_V": -0.515, "largest_force_left_eV_per_angstrom": 0.121, "dopants": {"Ga": {"effective_coordination_number": 3.8, "oxygen_bond_angstrom": 1.84, "share_of_its_oxygens_on_Si": 0.5, "share_of_its_oxygens_on_Hf": 0.5}, "Na": {"effective_coordination_number": 4.52, "oxygen_bond_angstrom": 2.457, "share_of_its_oxygens_on_Si": 0.57, "share_of_its_oxygens_on_Hf": 0.48}}, "Si_O_Si_bridges": 43, "oxygens_on_one_Si": 10, "O_O_bonds": 0}, "structure_from_the_learned_potentials": {"cell_angstrom": [10.5, 10.5, 28.0], "elements": "O Si Si O O Si Si O O Si O O O O O O Si Si O O O O O Si O O O O O Si O O Si Si Si O O O O O Si O Si O O Si O Si O O O O O O Si Si Si O Si O Si O O O O O Si Si Si O O O O O O O Hf O O Hf Hf O Hf O Hf O O Hf O O O Hf O O Hf O Hf O O Hf O O O O Hf O O O Hf Hf O O O Hf O Hf O Hf O O O Hf O Hf O Hf O O O Hf O O Hf O O Hf O Hf O O O Hf O O Ga O O O Ga O Na Na O Na Na Na Na O", "tags": "01110110100100100000110011110000010110001101001101000110001101001101100012212112121121211212222111121122221221122221211121122112121112212211212211111111111111", "positions_angstrom": [[3.617, 1.126, 7.296], [0.592, 10.01, 12.431], [4.774, 0.495, 13.401], [7.933, 0.273, 10.154], [2.63, 7.328, 5.469], [8.428, 5.297, 12.552], [2.773, 1.235, 11.335], [6.095, 4.151, 5.706], [9.517, 10.22, 12.096], [1.507, 3.139, 6.092], [9.418, 0.23, 5.923], [2.083, 8.188, 10.01], [2.141, 4.634, 5.853], [0.182, 6.115, 5.915], [9.515, 4.253, 13.02], [10.441, 2.784, 5.76], [6.279, 2.517, 5.896], [1.749, 6.162, 6.245], [7.219, 9.412, 6.775], [8.988, 1.961, 7.846], [2.154, 2.355, 12.33], [6.032, 3.289, 10.191], [2.459, 2.173, 5.195], [8.832, 9.543, 6.876], [6.99, 4.426, 12.307], [4.723, 7.731, 11.211], [9.122, 8.236, 10.365], [2.643, 6.677, 12.289], [9.32, 8.074, 6.479], [2.61, 7.685, 8.565], [4.846, 8.746, 6.236], [6.202, 2.205, 7.495], [6.778, 5.261, 6.697], [8.422, 9.518, 11.088], [9.443, 6.507, 6.851], [1.716, 0.003, 11.388], [4.251, 0.76, 11.863], [1.699, 2.822, 7.687], [9.465, 6.393, 8.483], [7.808, 2.2, 5.445], [1.548, 7.428, 11.356], [6.22, 6.023, 10.18], [3.26, 8.761, 6.012], [0.52, 6.354, 10.7], [5.09, 1.649, 5.18], [9.194, 1.832, 6.221], [2.88, 1.706, 9.804], [4.258, 6.571, 12.293], [9.324, 9.931, 8.374], [8.655, 5.698, 10.966], [3.969, 6.852, 8.878], [2.619, 8.9, 7.49], [6.53, 4.688, 8.196], [0.78, 8.382, 12.42], [5.963, 4.678, 11.067], [3.077, 2.262, 8.323], [6.088, 8.315, 7.142], [6.265, 6.781, 6.652], [9.533, 6.703, 10.076], [0.818, 0.137, 13.9], [3.602, 1.123, 5.665], [4.527, 5.015, 11.768], [8.343, 5.433, 6.352], [1.749, 6.509, 7.853], [7.255, 8.948, 12.027], [10.043, 1.739, 10.176], [5.746, 3.326, 8.573], [9.175, 0.93, 9.143], [5.27, 7.265, 9.758], [5.972, 8.356, 8.775], [3.092, 10.142, 5.162], [4.138, 3.494, 8.423], [1.267, 9.603, 19.224], [0.174, 7.884, 20.814], [0.222, 9.635, 22.769], [1.423, 4.332, 17.265], [1.588, 9.633, 21.294], [6.678, 0.82, 17.036], [9.0, 7.736, 17.028], [6.837, 2.626, 21.313], [0.008, 7.85, 18.625], [5.426, 0.881, 20.824], [7.773, 2.846, 17.352], [6.541, 2.581, 19.101], [9.429, 4.378, 22.405], [3.629, 0.911, 14.424], [8.281, 9.631, 22.834], [0.082, 4.479, 18.667], [1.315, 2.576, 19.148], [7.948, 4.376, 21.026], [6.626, 6.104, 19.211], [6.837, 6.128, 21.312], [3.024, 9.631, 22.829], [8.283, 6.131, 22.834], [1.588, 2.632, 21.291], [4.103, 6.04, 18.641], [5.022, 7.85, 18.641], [6.483, 7.678, 17.157], [6.469, 4.461, 17.11], [6.84, 9.628, 21.308], [1.159, 8.224, 17.051], [1.156, 0.768, 17.178], [5.467, 2.627, 22.785], [5.422, 4.376, 20.826], [1.587, 6.133, 21.294], [2.703, 7.884, 21.01], [9.053, 4.499, 17.082], [7.952, 7.878, 21.021], [9.427, 7.88, 22.404], [5.211, 4.456, 18.771], [9.28, 6.146, 18.993], [5.423, 7.872, 20.826], [8.282, 2.626, 22.838], [9.429, 0.88, 22.403], [5.468, 6.125, 22.785], [2.608, 9.629, 17.606], [0.172, 4.382, 20.813], [5.17, 0.873, 18.62], [7.649, 9.539, 15.166], [3.85, 8.206, 17.07], [0.224, 2.633, 22.77], [2.325, 2.489, 17.234], [8.032, 6.566, 13.505], [4.17, 4.381, 22.406], [5.467, 9.629, 22.775], [6.68, 8.165, 13.703], [1.229, 6.211, 19.158], [2.706, 0.881, 21.008], [9.308, 2.466, 18.558], [4.17, 7.88, 22.406], [4.011, 9.676, 19.126], [3.727, 0.799, 17.196], [10.492, 0.862, 18.782], [2.702, 4.385, 21.01], [0.223, 6.131, 22.771], [7.646, 9.323, 17.307], [0.176, 0.886, 20.812], [4.172, 0.88, 22.405], [1.777, 2.777, 15.336], [6.524, 9.614, 19.019], [7.954, 0.879, 21.018], [7.868, 6.11, 17.603], [3.025, 2.632, 22.821], [3.025, 6.134, 22.826], [2.0, 1.591, 14.04], [9.251, 9.815, 18.427], [4.053, 2.91, 18.341], [5.16, 6.771, 13.605], [7.144, 0.845, 15.09], [8.219, 2.254, 15.493], [2.5, 6.325, 17.091], [8.343, 2.125, 11.821], [6.112, 1.45, 13.716], [5.959, 3.837, 14.259], [10.214, 3.769, 15.096], [10.468, 8.786, 15.217], [0.491, 3.601, 11.211], [5.224, 9.497, 13.729]]}, "structure_after_r2SCAN": {"cell_angstrom": [10.5, 10.5, 28.0], "elements": "O Si Si O O Si Si O O Si O O O O O O Si Si O O O O O Si O O O O O Si O O Si Si Si O O O O O Si O Si O O Si O Si O O O O O O Si Si Si O Si O Si O O O O O Si Si Si O O O O O O O Hf O O Hf Hf O Hf O Hf O O Hf O O O Hf O O Hf O Hf O O Hf O O O O Hf O O O Hf Hf O O O Hf O Hf O Hf O O O Hf O Hf O Hf O O O Hf O O Hf O O Hf O Hf O O O Hf O O Ga O O O Ga O Na Na O Na Na Na Na O", "tags": "01110110100100100000110011110000010110001101001101000110001101001101100012212112121121211212222111121122221221122221211121122112121112212211212211111111111111", "positions_angstrom": [[3.617, 1.126, 7.296], [0.515, 9.948, 12.42], [4.731, 0.459, 13.158], [7.9, 0.253, 10.14], [2.63, 7.328, 5.469], [8.314, 5.319, 12.565], [2.59, 1.13, 11.22], [6.095, 4.151, 5.706], [9.407, 10.113, 12.187], [1.507, 3.139, 6.092], [9.418, 0.23, 5.923], [2.055, 8.148, 10.011], [2.141, 4.634, 5.853], [0.182, 6.115, 5.915], [9.421, 4.326, 13.076], [10.441, 2.784, 5.76], [6.279, 2.517, 5.896], [1.749, 6.162, 6.245], [7.219, 9.412, 6.775], [8.988, 1.961, 7.846], [2.077, 2.3, 12.206], [6.049, 3.272, 10.186], [2.459, 2.173, 5.195], [8.832, 9.543, 6.876], [6.884, 4.437, 12.342], [4.678, 7.667, 11.237], [9.025, 8.206, 10.377], [2.534, 6.555, 12.22], [9.32, 8.074, 6.479], [2.61, 7.685, 8.565], [4.846, 8.746, 6.236], [6.202, 2.205, 7.495], [6.778, 5.261, 6.697], [8.326, 9.495, 11.096], [9.443, 6.507, 6.851], [1.471, -0.038, 11.226], [4.04, 0.538, 11.688], [1.699, 2.822, 7.687], [9.465, 6.393, 8.483], [7.808, 2.2, 5.445], [1.467, 7.377, 11.322], [6.185, 6.016, 10.179], [3.26, 8.761, 6.012], [0.431, 6.322, 10.68], [5.09, 1.649, 5.18], [9.194, 1.832, 6.221], [2.803, 1.645, 9.736], [4.136, 6.464, 12.243], [9.324, 9.931, 8.374], [8.568, 5.662, 10.959], [3.969, 6.852, 8.878], [2.619, 8.9, 7.49], [6.53, 4.688, 8.196], [0.727, 8.322, 12.406], [5.935, 4.666, 11.048], [3.077, 2.262, 8.323], [6.088, 8.315, 7.142], [6.265, 6.781, 6.652], [9.448, 6.676, 10.077], [0.958, 0.08, 13.827], [3.602, 1.123, 5.665], [4.449, 4.927, 11.688], [8.343, 5.433, 6.352], [1.749, 6.509, 7.853], [7.061, 8.966, 11.925], [9.956, 1.747, 10.214], [5.746, 3.326, 8.573], [9.144, 0.923, 9.148], [5.256, 7.273, 9.762], [5.972, 8.356, 8.775], [3.092, 10.142, 5.162], [4.138, 3.494, 8.423], [0.588, 9.388, 18.982], [-0.548, 7.66, 20.592], [-0.5, 9.411, 22.547], [0.66, 4.063, 17.042], [0.866, 9.409, 21.072], [6.11, 0.606, 16.745], [8.319, 7.492, 16.845], [6.115, 2.402, 21.091], [-0.674, 7.627, 18.399], [4.704, 0.657, 20.602], [7.14, 2.621, 17.168], [5.866, 2.329, 18.876], [8.707, 4.154, 22.183], [3.88, 1.4, 14.158], [7.559, 9.407, 22.612], [-0.644, 4.256, 18.469], [0.624, 2.361, 18.965], [7.226, 4.152, 20.804], [5.902, 5.879, 18.993], [6.115, 5.904, 21.09], [2.302, 9.407, 22.606], [7.561, 5.907, 22.612], [0.866, 2.408, 21.069], [3.412, 5.781, 18.362], [4.317, 7.615, 18.39], [5.81, 7.493, 16.95], [5.798, 4.21, 16.907], [6.118, 9.404, 21.086], [0.45, 8.006, 16.803], [0.495, 0.62, 16.958], [4.745, 2.403, 22.563], [4.7, 4.152, 20.604], [0.865, 5.909, 21.072], [1.981, 7.66, 20.788], [8.372, 4.29, 16.912], [7.23, 7.654, 20.799], [8.705, 7.656, 22.182], [4.536, 4.222, 18.546], [8.565, 5.937, 18.814], [4.701, 7.648, 20.604], [7.56, 2.402, 22.616], [8.707, 0.656, 22.181], [4.746, 5.901, 22.563], [1.915, 9.407, 17.339], [-0.55, 4.158, 20.591], [4.5, 0.637, 18.374], [7.33, 9.33, 15.003], [3.144, 7.959, 16.83], [-0.498, 2.409, 22.548], [1.709, 2.282, 17.104], [7.924, 6.658, 13.432], [3.448, 4.157, 22.184], [4.745, 9.405, 22.553], [6.389, 8.121, 13.543], [0.531, 5.987, 18.922], [1.984, 0.657, 20.786], [8.619, 2.264, 18.429], [3.448, 7.656, 22.184], [3.312, 9.457, 18.862], [3.088, 0.562, 16.903], [9.819, 0.653, 18.562], [1.98, 4.161, 20.788], [-0.499, 5.907, 22.549], [7.008, 9.118, 17.127], [-0.546, 0.662, 20.59], [3.45, 0.656, 22.183], [1.62, 2.733, 15.185], [5.83, 9.424, 18.793], [7.232, 0.655, 20.796], [7.172, 5.888, 17.41], [2.303, 2.408, 22.599], [2.303, 5.91, 22.604], [2.058, 1.575, 13.934], [8.577, 9.592, 18.262], [3.384, 2.622, 18.235], [4.967, 6.645, 13.595], [6.91, 0.651, 14.871], [7.943, 1.992, 15.441], [1.789, 6.071, 16.842], [8.046, 2.056, 11.799], [6.226, 1.169, 13.252], [5.001, 3.52, 13.827], [9.841, 3.49, 15.076], [9.636, 8.009, 14.869], [0.33, 3.592, 11.277], [4.894, 9.452, 13.68]]}, "run_times": ["melt and quench of 2 cells with the learned potential PET-MAD, 64 runs (158 atoms): 2,685 to 6,241 s each on 4 vCPUs (AMD EPYC, Intel Xeon).", "r²SCAN relaxation, 125 runs (158 atoms): 138 to 780 s each on 16 vCPUs (AMD EPYC, Intel Xeon).", "HSE06 single point, 4 runs (158 atoms): 514 to 1,085 s each on 16 vCPUs (AMD EPYC, Intel Xeon)."]}